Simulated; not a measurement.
{"formula": "PdZn5", "space_group": "Pmmn", "property": "orbital make-up of the electronic states", "method": {"name": "r²SCAN, with Löwdin's projections of the states", "program": "our DFT code", "known_error": "In our tests on 61 crystals, our DFT code and VASP agreed within 0.05 eV on a centre and 1 point on a share nine times in ten, but another choice of orbitals often changes a share by 10 to 60% of itself, and typically moves a centre by 0.1 eV, or by 0.3 for an early metal's d and 0.7 for a metal's p."}, "notes": ["Our DFT code projects the states on free atoms' orbitals, made orthogonal by Löwdin's method, and our own script averages over energy, so counts and shares are approximate.", "A shell's centre is the mean energy of the middle 80% of its filled states, over all its element's atoms, and its marks are the means around their 10% and 90% points. Its count includes its share of the bonds, so a formally empty shell has one too.", "In our tests against measurement (in arXiv:1505.05245 and arXiv:2007.11150), r²SCAN put the d states of Zn and Cd 1.6 to 3.2 eV too high.", "Energies are from the Fermi level, and states are counted down to −12 eV, or −17 for Zn 3d. A shell may have gaps between its marks, so its centre is a mean and needn't be a level. Weight in a distant band can pull a mark far out, and the centre too.", "Densities of states are of both spins, and are converged to about 5%, except beside narrow peaks and in dips. Those at the Fermi level are averaged over about 0.1 eV, so beside a steep edge they take in its tail."], "caution": "Some of these results are doubtful; see the notes after them.", "structure": {"origin_choice": 2, "cell": {"a": 3.733, "b": 8.224, "c": 5.436}, "sites": [["Pd", "2a", 0.25, 0.25, 0.1298], ["Zn", "2a", 0.25, 0.25, 0.6317], ["Zn", "4e", 0.25, 0.5824, 0.6247], ["Zn", "4e", 0.25, 0.5837, 0.1223]], "relaxed_in": "r²SCAN", "starting_structure": "a calculated one from the Alexandria database"}, "values": {"filled_shells": {"Pd 4d": {"electrons_per_atom": 9.6, "centre_eV": -3.64, "lower_mark_eV": -5.7, "upper_mark_eV": -2.2}, "Zn 3d": {"electrons_per_atom": 10.0, "centre_eV": -7.95, "lower_mark_eV": -8.6, "upper_mark_eV": -7.4}}, "states_at_the_fermi_level_per_eV_per_atom": 0.23, "mean_states_per_eV_per_atom_in_ranges_from_the_fermi_level": {"−1.5 to 0 eV": 0.29, "−0.3 to 0 eV": 0.24, "0 to 0.3 eV": 0.23, "0 to 1.5 eV": 0.27}, "shares_at_the_fermi_level_percent": {"Pd 4d": 8, "Zn 3d": 2, "the rest": 90}, "states_at_the_fermi_level_per_eV_per_atom_of_its_element": {"Pd 4d": 0.11, "Zn 3d": 0.005}}, "ground_state": {"method": "r²SCAN", "program": "our DFT code", "energy_above_hull_meV_per_atom": 48, "magnetic_order": "none"}, "notes_on_the_results": {"notes": ["Within 1.5 eV of the Fermi level the density of states, per eV and atom and averaged over about 0.1 eV, is highest (0.37) at −1.45 eV. Within 1.5 eV of the Fermi level it is lowest (0.23) at the Fermi level.", "The rest of the states lies in shells that aren't named, such as most elements' outer s, or in no orbital, as between the atoms. At the Fermi level it is so large that the named shells are a poor description. Most metals' empty p shells aren't projected on, so their neighbours' counts and shares take in part of that weight.", "The remaining notes are on the crystal's structure and ground state.", "The crystal's relaxation began in space group P2_1/m with 12 atoms in the primitive cell, and ended within 0.03 Å of the higher symmetry of space group Pmmn.", "Another structure of this formula, one from Alexandria in space group P-62m, lies 25 meV per atom below the crystal."]}, "run_times": {"this_property": ["Our DFT code, r²SCAN single point with density of states (12 atoms, 350 k-points, 1,728-point k-mesh for the density of states): 71 s on 16 vCPUs (Intel Xeon)."]}}